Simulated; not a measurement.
{"formula": "Ca5InSi2", "space_group": "I4/mcm", "property": "magnetic moments under pressure", "method": {"name": "r²SCAN, from cells of slightly less and more volume with the shape and atoms relaxed, at 0 K", "program": "dft", "known_error": "In our tests of r²SCAN on three strongly magnetic metals, the net moment's fall with pressure was within 12% of the measured one in two of them, but three times too small in YFe₂, and in 29 crystals whose d ln m/d ln V was 1 or more, another meta-GGA found no magnetic order in half, and typically differed by a factor of two in the rest."}, "caution": "The crystal's structure or ground state is in some doubt; see the notes after the results.", "structure": {"cell": {"a": 7.789, "c": 15.277}, "sites": [["Ca", "4c", 0, 0, 0], ["Ca", "16l", 0.1771, 0.6771, 0.1355], ["In", "4a", 0, 0, 0.25], ["Si", "8h", 0.3895, 0.8895, 0]], "relaxed_in": "r²SCAN", "starting_structure": "a guess, made by putting other elements into another crystal's structure, and relaxing or resizing it with learned potentials"}, "values": {"log_moment_slope_with_log_volume": 0.2, "hydrostatic_bulk_modulus_GPa": 37.8}, "ground_state": {"method": "r²SCAN", "program": "dft", "energy_above_hull_meV_per_atom": 0, "magnetic_order": "antiferromagnetic"}, "notes_on_the_results": {"notes": ["With 2% less and more volume (steps of 0.02 in ln V), and the shape and atoms relaxed, in the same magnetic order, the pressure changes by +0.79 and −0.72 GPa, which is a bulk modulus of 37.8 GPa. Each 1% of volume changes a by 0.27% and c by 0.45%.", "The integral of the spin density's size, which is 0.13 μB per atom, changes by −0.48% when squeezed and by +0.33% when stretched, so d ln m/d ln V is 0.20.", "The remaining notes are on the crystal's structure and ground state.", "DFT often gives a metal weak moments that the real one lacks, so this one's may not be real."]}, "run_times": {"this_property": ["r²SCAN relaxation in a fixed cell, 5 runs (32 atoms, 100 k-points, spin-polarised): from 65 s (1 step) to 96 s (3 steps) on 16 vCPUs (AMD EPYC), summing to 6.8 min."]}}